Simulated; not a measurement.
{"formula": "LiAgCeCl6", "space_group": "P-31c", "property": "orbital make-up of the electronic states", "method": {"name": "r²SCAN+rVV10, with Löwdin's projections of the states", "program": "our DFT code", "known_error": "In our tests on 61 crystals, our DFT code and VASP agreed within 0.05 eV on a centre and 1 point on a share nine times in ten, but another choice of orbitals often changes a share by 10 to 60% of itself, and typically moves a centre by 0.1 eV, or by 0.3 for an early metal's d and 0.7 for a metal's p."}, "notes": ["Our DFT code projects the states on free atoms' orbitals, made orthogonal by Löwdin's method, and our own script averages over energy, so counts and shares are approximate.", "A shell's centre is the mean energy of the middle 80% of its filled states, over all its element's atoms, and its marks are the means around their 10% and 90% points. Its count includes its share of the bonds, so a formally empty shell has one too.", "Energies are from the valence-band top, and states are counted down to −12 eV, or −17 for Ce 5d and Cl 3p. A shell may have gaps between its marks, so its centre is a mean and needn't be a level. Weight in a distant band can pull a mark far out, and the centre too.", "The shares of the highest filled and the lowest empty state are means over any states that are degenerate with them. Those within 0.3 eV can differ, since a flatter band nearby can outweigh that state.", "The rest of the states lies in shells that aren't named, such as most elements' outer s, or in no orbital, as between the atoms. Most metals' empty p shells aren't projected on, so their neighbours' counts and shares take in part of that weight.", "The d shell of Ce is wide enough to take in part of the neighbours' states, so its weight in the filled states can be too high.", "These states are calculated without spin–orbit coupling, which would split Ce 4f.", "The remaining notes are on the crystal's structure and ground state.", "r²SCAN+rVV10 puts Cu's and Ag's filled d levels too high, so such a compound's gap is typically 1 to 2 eV too narrow, and can close."], "values": {"filled_shells": {"Ag 4d": {"electrons_per_atom": 9.9, "centre_eV": -1.59, "lower_mark_eV": -3.3, "upper_mark_eV": -0.2}, "Ce 5d": {"electrons_per_atom": 2.0, "centre_eV": null, "lower_mark_eV": null, "upper_mark_eV": -1.5}, "Ce 4f": {"electrons_per_atom": 1.0, "centre_eV": -1.42, "lower_mark_eV": -2.7, "upper_mark_eV": -0.2}, "Cl 3p": {"electrons_per_atom": 5.4, "centre_eV": -2.27, "lower_mark_eV": -3.6, "upper_mark_eV": -1.0}}, "shares_within_0.3_eV_of_the_valence_band_top_percent": {"Ag 4d": 50, "Cl 3p": 41, "Ce 4f": 6, "Ce 5d": 2, "the rest": 2}, "shares_within_0.3_eV_of_the_conduction_band_bottom_percent": {"Ce 4f": 96, "Cl 3p": 3}, "shares_of_the_highest_filled_state_percent": {"Ag 4d": 46, "Cl 3p": 44, "Ce 4f": 7, "the rest": 2}, "shares_of_the_lowest_empty_state_percent": {"Ce 4f": 100}}, "structure": {"cell": {"a": 6.528, "c": 11.896}, "sites": [["Li", "2c", "1/3", "2/3", 0.25], ["Ag", "2b", 0, 0, 0], ["Ce", "2d", "2/3", "1/3", 0.25], ["Cl", "12i", 0.0095, 0.3491, 0.1268]], "relaxed_in": "r²SCAN+rVV10", "starting_structure": "a calculated one from the Alexandria database"}, "ground_state": {"method": "r²SCAN+rVV10", "program": "our DFT code", "energy_above_hull_meV_per_atom": 9, "magnetic_order": "none"}, "notes_on_the_results": {"notes": ["Part of Ce 5d lies far down, among the s bands, which pull its lower mark down to −14.5 eV, and can pull its centre too, which comes out at −4.61 eV, so neither is given as a value."]}, "run_times": {"this_property": ["Our DFT code, r²SCAN+rVV10 single point with density of states (18 atoms, 75 k-points, 500-point k-mesh for the density of states): 38 s on 16 vCPUs (Intel Xeon)."]}}